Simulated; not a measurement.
{"formula": "AgHg2AlS4", "space_group": "I-42m", "property": "point defect", "of": {"defect": "Al vacancy"}, "method": {"name": "r²SCAN supercell at one k-point, searched from several starting structures in PBEsol, corrected for its size, and set against HSE06's band edges", "program": "VASP 6.6.1, with our DFT code for the band edges and the permittivity, and pydefect 0.10.1 for the correction", "known_error": "This sort of defect wasn't checked systematically, but donors' levels deeper than 0.1 eV were 0.4 eV from measured ones on average, and anion vacancies' 0.6 eV; formation energies were 0.5 eV off for Schottky and Frenkel pairs, nearly all in halides, and a like calculation of neutral oxygen vacancies was 0.8 eV off."}, "notes": ["Charges from +3 to −3 were calculated, in a supercell of 48 atoms whose images lie 10.8 Å apart. There, at one mean-value k-point, away from Γ, VASP relaxed 42 defect structures with PBEsol, and then, with r²SCAN, the best at each charge that the defect held. A relaxation stops, often at its first step in the second functional, once it is predicted to gain under 4 meV more in the first or 8 meV in the second, and that gain is counted. One that runs out of steps may have up to 50 meV left. The size correction (after Kumagai and Oba) uses a static permittivity of 12.3 to 17.8 by axis.", "The remaining notes are on the crystal's structure and ground state.", "r²SCAN puts Cu's and Ag's filled d levels too high, so such a compound's gap is typically 0.6 to 1.1 eV too narrow, and can close."], "caution": "Some of these results are doubtful; see the notes after them.", "structure": {"cell": {"a": 5.837, "c": 11.056}, "sites": [["Ag", "2a", 0, 0, 0], ["Hg", "4d", 0, 0.5, 0.25], ["Al", "2b", 0, 0, 0.5], ["S", "8i", 0.2283, 0.2283, 0.3865]], "relaxed_in": "r²SCAN", "starting_structure": "a calculated one, made by putting other elements into a structure from the Materials Project or the Crystallography Open Database and relaxing it with the learned potential PET-OMat"}, "values": {"host_band_gap_eV": 1.57, "stable_charges": [3, 1, -1, -3], "further_charges_may_be_stable": true, "transition_levels": [{"charges": "+3/+1", "above_valence_band_eV": 0.74, "below_conduction_band_eV": 0.82}, {"charges": "+1/-1", "above_valence_band_eV": 0.95, "below_conduction_band_eV": 0.61}, {"charges": "-1/-3", "above_valence_band_eV": 1.35, "below_conduction_band_eV": 0.21}], "formation_energy_with_fermi_level_at_valence_band_top_eV": {"+3": -0.55, "+2": 0.27, "+1": 0.94, "0": 1.94, "-1": 2.85, "-2": 4.23, "-3": 5.55}, "formation_energy_with_fermi_level_in_mid_gap_eV": 1.72, "growth_for_these_energies": {"favours_the_defect": "most", "chemical_potentials_from_elements_at_0_K_eV": {"Al": -3.41}, "in_equilibrium_with": ["the phases into which the crystal would decompose, in its place", "solid AgAlS₂ from the Materials Project", "solid AgS₂ (structure by analogy)"]}, "opposite_growth": {"chemical_potentials_from_elements_at_0_K_eV": {"Al": -2.5}, "in_equilibrium_with": ["the phases into which the crystal would decompose, in its place", "elemental Hg", "solid HgS from the Materials Project", "solid HgAl₂S₄ from the Materials Project"], "adds_to_formation_energy_eV": 0.91}, "capture_of_a_carrier": {"charge_before": 2, "captures": "hole", "zero_phonon_line_eV": 0.82, "relaxation_energy_eV": 0.68, "mean_phonon_energy_meV": null, "huang_rhys_factor": null, "classical_barrier_to_nonradiative_capture_eV": null, "emission_peak_if_radiative_eV": null, "emission_width_at_300_K_eV": null}}, "ground_state": {"method": "r²SCAN", "program": "our DFT code", "energy_above_hull_meV_per_atom": 22, "magnetic_order": "none"}, "notes_on_the_results": {"notes": ["Aligned by the mean electrostatic potential, HSE06's valence-band top lies 0.49 eV below r²SCAN's, and its conduction-band bottom 0.21 eV above r²SCAN's, whose gap is 0.86 eV with the supercell's settings. These values leave out spin–orbit coupling, which narrows the ground state's gap by 0.03 eV. Unless it is said below, a deep level stays put while those edges move, so its depth changes by that edge's shift.", "The level (+3/+1) takes more than one electron at once, but there the charge +2 lies 0.08 eV higher, so near that a negative U isn't shown. The level (+1/−1) takes more than one electron at once, but there the charge 0 lies 0.04 eV higher, so near that a negative U isn't shown. The level (−1/−3) takes more than one electron at once, but there the charge −2 lies 0.03 eV higher, so near that a negative U isn't shown.", "At a charge of −3, its 4 nearest S (at first 2.26 Å away) move about 0.15 Å inwards. At a charge of −1, its 4 nearest S (at first 2.26 Å away) move by 0.1 to 0.5 Å inwards, and two S have formed a bond of 2.07 Å. At a charge of +1, one S atom nearby moves 2.0 Å, into the empty site, and then has 2 S at 2.06 to 2.10 Å. At a charge of +3, one S atom nearby moves 2.0 Å, into the empty site, and then has 2 S at 1.97 to 2.11 Å, while one other S atom moves 1.8 Å towards the site, and 4 atoms have between them formed 3 S–S bonds of 1.97 to 2.12 Å.", "These energies put the crystal 22 meV per atom above its competing phases of other formulas, which is within the functional's error, so it is taken as level with them, which narrows the chemical potentials' range or fixes them.", "At a charge of +2 the defect can capture a hole from the valence-band top, which frees 0.82 eV. The atoms then rearrange, by 17.9 amu^½ Å in mass-weighted distance, and give 0.68 eV to phonons, so the emission peaks at 0.14 eV. Of that relaxation, 0.20 eV is the correction for the cell's size, mostly for the ions' polarisation beyond it. The motion and its forces are only those within the cell. An atom moves by 1.5 Å or more, so that distance is too long if a like site lies nearer. By the forces that set off that motion, the phonons' mean energy is 17 meV, and so the Huang–Rhys factor is 39. That makes the band 0.26 eV wide at half its height in the cold, and 0.45 eV at 300 K. The two states' parabolas cross 0.01 eV up, which is the classical barrier to capture without light. Any error in HSE06's gap passes into these energies. This capture is at the level (+3/+2), 0.82 eV above the valence-band top and 0.75 eV below the conduction-band bottom. That isn't among the levels above, since the state at a charge of +2 misses being stable by 0.08 eV where it comes nearest. In that state, with one unpaired electron and 60% of the atoms' spin on two S, one S atom nearby moves 2.2 Å, into the empty site, and then has 2 S at 2.03 to 2.07 Å. One pair of parabolas doesn't describe so long a move, so the phonons' energy, the Huang–Rhys factor and the barrier can't be trusted. By these energies so much of what the capture frees goes to phonons that it would hardly give light, so its peak and width are only for information. In our tests in GaN, this method's emission peaks were 0.15 to 0.9 eV too low.", "At a charge of −1 at least one starting structure didn't settle, or rearranged the whole cell, and is left out. At a charge of −1 or above, the vacancy's holes can bond the anions around it in many ways. So further starting structures brought those anions together, or moved one towards the empty site. The most promising new structures, if any, were also relaxed in r²SCAN, and count where it finds them clearly lower. A still lower one isn't ruled out. That near the conduction-band bottom, and at so high a charge, (−1/−3) may not lie in the gap at all, given the error of the correction for the cell's size. Not every starting structure settled in the search for a distortion that traps an electron at a charge of +1, so a lower state at a charge of 0 may have been missed.", "With the Fermi level at the conduction-band bottom, Hg on Al's site and a distant vacancy of Hg together cost 0.7 eV less, so there this vacancy may turn into such a pair.", "With the Fermi level less than 0.18 eV above the valence-band top its energy is below zero, so it would form until it had pushed the Fermi level back.", "The size correction reaches 1.6 eV, so the energy at a charge of −3 is less sure. Only the nearest neighbours are listed, so longer bonds may be left out."]}, "run_times": {"this_property": ["Our DFT code, HSE06 single point with band energies (8 atoms, 75 k-points, bands at 2 k-points): 39 s on 16 vCPUs (AMD EPYC).", "Our DFT code, r²SCAN single point with band energies (8 atoms, 5×5×5 k-mesh, bands at 4 k-points): 10 s on 4 vCPUs (AMD EPYC).", "Our DFT code, r²SCAN DFPT Γ-point phonons, permittivity and Born charges with their ground state (8 atoms, 147 k-points, 8×8×8 k-mesh for the density and further k-points of its own for the field's response): 38 s on 16 vCPUs (AMD EPYC).", "Our DFT code, r²SCAN DFPT Γ-point phonons with their ground state (8 atoms, 432 k-points): 45 s on 16 vCPUs (AMD EPYC).", "pydefect, finite-size charge corrections, 54 runs: 2 to 3 s each on 4 vCPUs, summing to 2.0 min.", "Its runs, timed or not, include those on the perfect crystal, and any on an element, but not those behind its hull of competing phases."]}}